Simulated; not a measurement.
{"formula": "Ba2NiBi5", "space_group": "I4mm", "property": "plasma frequency and Fermi velocity", "method": {"name": "r²SCAN+rVV10", "program": "The DFT code and BoltzTraP2 26.3.1", "known_error": "In our tests on 28 metals, its plasma frequencies missed the measured ones by 13% in the median and were mostly too high, most of all in the magnets Fe and FeSn, at 1.7 and 2.6 times the measured."}, "notes": ["BoltzTraP2 interpolated the bands from 196 irreducible k-points. The sums over the Fermi surface are at 300 K, without spin–orbit coupling. The plasma frequency is Drude's, unscreened. All electrons are taken to have one mean free path λ, which isn't calculated. Correlations that make electrons heavier are left out."], "values": {"plasma_frequency_eV": 3.69, "rms_fermi_velocity_1e5_m_per_s": 6.03, "resistivity_times_mean_free_path_1e-16_ohm_m2": 23.8, "lowest_plasma_frequency_eV": 2.88, "highest_plasma_frequency_eV": 4.03, "resistivity_times_mean_free_path_along_best_axis_1e-16_ohm_m2": 20.4, "resistivity_times_mean_free_path_along_worst_axis_1e-16_ohm_m2": 35.5}, "structure": {"cell": {"a": 7.071, "c": 10.81}, "sites": [["Ba", "4b", 0, 0.5, 0], ["Ni", "2a", 0, 0, 0.1989], ["Bi", "2a", 0, 0, 0.458], ["Bi", "8c", 0.2446, 0.2446, 0.7474]], "relaxed_in": "r²SCAN+rVV10", "starting_structure": "a calculated one from the Alexandria database"}, "ground_state": {"method": "r²SCAN+rVV10", "program": "dft", "energy_above_hull_meV_per_atom": 137, "magnetic_order": "none"}, "notes_on_the_results": {"notes": ["The plasma frequency is 4.03 eV in the ab plane and 2.88 along c, with a root mean square of 3.69. On their own k-mesh, these sums have 0.48 states per eV and atom at the Fermi level.", "The resistivity times λ is 20.4 × 10⁻¹⁶ Ω m² in the ab plane and 35.5 along c, with a harmonic mean of 23.8."]}, "run_times": {"this_property": ["r²SCAN+rVV10 single point with band energies (8 atoms, 200 k-points, bands at 40 k-points): 24 s on 4 vCPUs (AMD EPYC).", "r²SCAN+rVV10 single point with band energies, 4 runs (8 atoms, 200 k-points): from 21 s (bands at 84 k-points) to 77 s (bands at 320 k-points) on 16 vCPUs (Intel Xeon), summing to 2.9 min.", "BoltzTraP2, band interpolation and Boltzmann transport, 3 runs (8 atoms): from 4 s (5 bands, 40 irreducible k-points) to 5 s (5 bands, 196 irreducible k-points) on 4 vCPUs (AMD EPYC), summing to 14 s.", "Together these used 49 vCPU-minutes."]}}